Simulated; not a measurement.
{"formula": "Ag3AuTe2", "space_group": "I4_132", "property": "phonon spectrum", "method": {"name": "harmonic phonons by finite displacements in r²SCAN", "program": "The DFT code for the forces and phonopy 4.13 for the interpolation, with our own scripts for the force constants and sums", "known_error": "In our tests of r²SCAN on insulators without moments, the highest optical frequency at Γ, without any longitudinal shift, was typically 1.3% from the measured one (91 crystals) and the entropy at 298 K 1.2% (62), with nine in ten within about 6 and 4%, but one soft polar mode was 30% too low."}, "notes": ["The force constants are from frozen waves at 3 distinct wavevectors, on a superlattice that is at least 18 Å across.", "The LO–TO splitting is from Born charges and ε∞ found by perturbation theory with r²SCAN.", "The optical frequencies at Γ are without the shift of the longitudinal modes.", "The sums over the modes are given whether or not the crystal survives to each temperature, and leave out anharmonicity and thermal expansion.", "An instability between the calculated wavevectors could be missed, as could a weak one to a uniform strain.", "The Debye temperature is that of a Debye spectrum with the same mean frequency, and can lie far from the usual one, which rests on the sound waves.", "The dispersion's lines are in the reciprocal axes of the conventional cell, and run from Γ up to the wave that doubles the primitive cell. A point with * is interpolated, which is least sure for the lowest branches, and can make a real mode imaginary. At ζ = 0 the longitudinal modes have their shift for that direction.", "The values leave out spin–orbit coupling.", "The remaining notes are on the crystal's structure and ground state.", "The ground state's band edges weren't searched for again with spin–orbit coupling, so its gap with that may be too wide. The ground state's two gaps alone don't show whether spin–orbit coupling has inverted the bands.", "r²SCAN puts Cu's and Ag's filled d levels too high, so such a compound's gap is typically 0.6 to 1.1 eV too narrow, and can close."], "caution": "The crystal's structure or ground state is in some doubt; see the notes after the results.", "structure": {"cell": {"a": 10.468}, "sites": [["Ag", "24f", 0.3569, 0, 0.25], ["Au", "8a", 0.125, 0.125, 0.125], ["Te", "16e", 0.2705, 0.2705, 0.2705]], "relaxed_in": "r²SCAN", "starting_structure": "a measured one from the Crystallography Open Database"}, "values": {"has_imaginary_modes": false, "highest_frequency_cm-1": 183, "optical_frequencies_at_gamma_cm-1": [22, 22, 22, 24, 24, 24, 28, 28, 32, 32, 32, 35, 40, 40, 45, 45, 45, 45, 45, 45, 47, 47, 47, 52, 52, 52, 59, 65, 66, 66, 66, 66, 66, 69, 69, 69, 74, 74, 78, 78, 78, 81, 81, 81, 83, 83, 83, 89, 89, 89, 103, 103, 103, 118, 118, 120, 120, 120, 121, 121, 121, 140, 140, 140, 143, 178, 179, 179, 179], "highest_longitudinal_frequency_at_gamma_cm-1": 180, "frequencies_at_zone_boundary_cm-1": {"H": [12, 12, 18, 18, 18, 32, 32, 32, 35, 39, 39, 44, 44, 44, 45, 45, 45, 49, 49, 49, 49, 49, 54, 54, 54, 58, 58, 58, 58, 60, 61, 61, 61, 68, 68, 68, 68, 68, 74, 74, 75, 76, 76, 76, 85, 85, 85, 99, 100, 100, 100, 103, 103, 105, 105, 105, 105, 105, 105, 118, 118, 118, 126, 126, 135, 138, 138, 138, 182, 182, 182, 182], "N": [13, 14, 19, 20, 22, 26, 29, 30, 32, 32, 35, 36, 39, 40, 40, 44, 44, 44, 46, 47, 48, 48, 50, 50, 51, 52, 57, 59, 60, 62, 63, 63, 64, 67, 68, 69, 70, 70, 71, 71, 73, 74, 74, 75, 76, 83, 84, 85, 85, 88, 88, 94, 100, 101, 108, 112, 112, 112, 116, 119, 119, 123, 125, 126, 137, 138, 141, 142, 178, 179, 181, 183]}, "dispersion_cm-1": {"(ζ, 0, 0)": {"ζ = 0": [0, 0, 0, 22, 22, 22, 24, 24, 26, 28, 28, 32, 32, 32, 35, 40, 40, 45, 45, 45, 45, 45, 45, 47, 47, 47, 52, 52, 52, 59, 65, 66, 66, 66, 66, 68, 69, 69, 69, 74, 74, 78, 78, 78, 81, 81, 81, 83, 83, 89, 89, 89, 94, 103, 103, 110, 118, 118, 120, 120, 120, 121, 121, 121, 140, 140, 140, 143, 178, 179, 179, 180], "ζ = 1/2*": [10, 16, 16, 17, 22, 30, 31, 31, 33, 34, 38, 38, 38, 40, 40, 41, 43, 45, 45, 46, 47, 49, 49, 49, 50, 51, 54, 57, 59, 63, 64, 64, 64, 66, 66, 68, 71, 71, 72, 72, 72, 74, 76, 80, 81, 82, 82, 85, 88, 89, 91, 94, 97, 104, 107, 108, 113, 113, 116, 118, 119, 121, 125, 126, 138, 139, 140, 140, 179, 180, 181, 182], "ζ = 1": [12, 12, 18, 18, 18, 32, 32, 32, 35, 39, 39, 44, 44, 44, 45, 45, 45, 49, 49, 49, 49, 49, 54, 54, 54, 58, 58, 58, 58, 60, 61, 61, 61, 68, 68, 68, 68, 68, 74, 74, 75, 76, 76, 76, 85, 85, 85, 99, 100, 100, 100, 103, 103, 105, 105, 105, 105, 105, 105, 118, 118, 118, 126, 126, 135, 138, 138, 138, 182, 182, 182, 182]}, "(ζ, ζ, 0)": {"ζ = 0": [0, 0, 0, 22, 22, 22, 24, 24, 26, 28, 28, 32, 32, 32, 35, 40, 40, 45, 45, 45, 45, 45, 45, 47, 47, 47, 52, 52, 52, 59, 65, 66, 66, 66, 66, 68, 69, 69, 69, 74, 74, 78, 78, 78, 81, 81, 81, 83, 83, 89, 89, 89, 94, 103, 103, 110, 118, 118, 120, 120, 120, 121, 121, 121, 140, 140, 140, 143, 178, 179, 179, 180], "ζ = 1/4*": [10, 11, 15, 21, 23, 25, 26, 28, 29, 31, 33, 34, 37, 38, 39, 40, 41, 42, 44, 45, 45, 48, 49, 49, 50, 52, 55, 55, 56, 57, 58, 64, 65, 66, 68, 70, 70, 71, 71, 73, 73, 76, 76, 78, 79, 81, 84, 84, 85, 85, 89, 89, 96, 103, 106, 111, 114, 117, 118, 119, 119, 122, 123, 125, 139, 139, 141, 142, 178, 179, 180, 182], "ζ = 1/2": [13, 14, 19, 20, 22, 26, 29, 30, 32, 32, 35, 36, 39, 40, 40, 44, 44, 44, 46, 47, 48, 48, 50, 50, 51, 52, 57, 59, 60, 62, 63, 63, 64, 67, 68, 69, 70, 70, 71, 71, 73, 74, 74, 75, 76, 83, 84, 85, 85, 88, 88, 94, 100, 101, 108, 112, 112, 112, 116, 119, 119, 123, 125, 126, 137, 138, 141, 142, 178, 179, 181, 183]}, "(ζ, ζ, ζ)": {"ζ = 0": [0, 0, 0, 22, 22, 22, 24, 24, 26, 28, 28, 32, 32, 32, 35, 40, 40, 45, 45, 45, 45, 45, 45, 47, 47, 47, 52, 52, 52, 59, 65, 66, 66, 66, 66, 68, 69, 69, 69, 74, 74, 78, 78, 78, 81, 81, 81, 83, 83, 89, 89, 89, 94, 103, 103, 110, 118, 118, 120, 120, 120, 121, 121, 121, 140, 140, 140, 143, 178, 179, 179, 180], "ζ = 1/2*": [17, 17, 24, 24, 29, 29, 33, 33, 35, 35, 38, 38, 39, 39, 39, 39, 39, 39, 45, 45, 47, 47, 52, 52, 53, 53, 54, 54, 63, 63, 65, 65, 67, 67, 67, 67, 69, 69, 73, 73, 73, 73, 75, 75, 76, 76, 82, 82, 91, 91, 94, 94, 97, 97, 100, 100, 117, 117, 120, 120, 121, 121, 125, 125, 139, 139, 140, 140, 179, 179, 182, 182], "ζ = 1": [12, 12, 18, 18, 18, 32, 32, 32, 35, 39, 39, 44, 44, 44, 45, 45, 45, 49, 49, 49, 49, 49, 54, 54, 54, 58, 58, 58, 58, 60, 61, 61, 61, 68, 68, 68, 68, 68, 74, 74, 75, 76, 76, 76, 85, 85, 85, 99, 100, 100, 100, 103, 103, 105, 105, 105, 105, 105, 105, 118, 118, 118, 126, 126, 135, 138, 138, 138, 182, 182, 182, 182]}}, "density_of_states": {"bin_width_cm-1": 10, "percent_of_modes": [0, 4, 5, 9, 13, 9, 10, 12, 7, 4, 4, 7, 4, 3, 2, 0, 0, 2, 3]}, "mean_frequency_cm-1": 76, "mean_frequency_by_element_cm-1": {"Ag": 66, "Au": 66, "Te": 97}, "debye_temperature_of_the_mean_frequency_K": 147, "widest_gap_cm-1": 35, "branch_groups": [{"branches": 64, "range_cm-1": [0, 127], "kinetic_energy_percent": {"Ag": 56, "Te": 29, "Au": 16}}, {"branches": 4, "range_cm-1": [135, 143], "kinetic_energy_percent": {"Te": 94}}, {"branches": 4, "range_cm-1": [178, 183], "kinetic_energy_percent": {"Au": 50, "Te": 49}}], "zero_point_energy_meV_per_atom": 14.2, "vibrational_free_energy_meV_per_atom": {"50 K": 11, "100 K": 0, "200 K": -39, "298 K": -89, "600 K": -288, "1000 K": -613}, "vibrational_entropy_J_per_K_mol_atoms": {"50 K": 14.4, "100 K": 28.1, "200 K": 44.3, "298 K": 54.1, "600 K": 71.4, "1000 K": 84.1}, "isochoric_heat_capacity_J_per_K_mol_atoms": {"50 K": 16.9, "100 K": 22.1, "200 K": 24.2, "298 K": 24.6, "600 K": 24.9, "1000 K": 24.9}, "isochoric_specific_heat_at_298_K_J_per_g_K": 0.19, "mean_on_site_force_constant_N_per_m": {"Ag": 32, "Au": 84, "Te": 87}, "rms_displacement_along_one_axis_at_298_K_Å": {"Ag": 0.189, "Au": 0.183, "Te": 0.152}, "rms_displacement_along_one_axis_at_0_K_Å": {"Ag": 0.055, "Au": 0.046, "Te": 0.045}}, "ground_state": {"method": "r²SCAN", "program": "dft", "energy_above_hull_meV_per_atom": 1, "magnetic_order": "none"}, "notes_on_the_results": {"notes": ["The zone's boundary is listed only where a wave doubles the cell. The softest mode there has 52% of its kinetic energy on Ag, 30% on Au and 18% on Te.", "The remaining notes are on the crystal's structure and ground state.", "Learned potentials relaxed some other structures of this formula and put them higher, and DFT didn't calculate them, so one may still be lower."]}, "run_times": {"this_property": ["r²SCAN single point (24 atoms, 128 k-points): 76 s on 4 vCPUs (AMD EPYC).", "r²SCAN single point, 31 runs: from 66 s (24 atoms, 128 k-points) to 5.3 min (48 atoms, 64 k-points) on 16 vCPUs, summing to 1.8 h.", "r²SCAN DFPT permittivity and Born charges with their ground state (24 atoms, 4×4×4 k-mesh, 7×7×7 k-mesh for the density and further k-points of its own for the field's response): 2.5 min on 16 vCPUs (AMD EPYC).", "phonopy, phonon spectrum and thermal properties from given force constants (24 atoms): 3 s on 4 vCPUs (AMD EPYC).", "phonopy, phonon density of states from given force constants (24 atoms): 2 s on 4 vCPUs (AMD EPYC).", "phonopy, phonon dispersion from given force constants (24 atoms): 2 s on 4 vCPUs (AMD EPYC).", "Together these used 30 vCPU-hours."]}}